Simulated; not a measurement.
{"what": "the O 1s XPS line, atom by atom", "series": ["the O 1s line in this stack, by the atom's bonds and depth, with typical atoms of the commonest and the most unlike bondings", "the core lines of HfO₂/SiO₂ on Si(001) and of stacks of the same bonding, by the high-κ layer's share of Zr", "the O 1s line of a film, from that of the amorphous SiO₂ beside it, by the film", "the O 1s line of O in each bonding at an interface, from that of the amorphous SiO₂ there, by the stack"], "stack": "Hf₀.₅Zr₀.₅O₂/SiO₂ on Si(001)", "model": "The clean cell has 289 atoms and is 10.9 × 10.9 Å in the plane. It repeats 16 Å of Si, 6 Å of amorphous SiO₂, 10 Å of amorphous Hf₀.₅Zr₀.₅O₂ and 6 Å of amorphous SiO₂, with no vacuum. The cell is a periodic stack of 16 Å of Si(001), at its own r²SCAN lattice in the plane, and 10 Å of amorphous Hf₀.₅Zr₀.₅O₂, of about 7.5 g/cm³, with 6 Å of amorphous SiO₂ between them on each side. The channel's two faces have 24 Si–O and 4 Si–H bonds, and 2 Si–Si between their own atoms. The film has just enough oxygen to close every shell. The learned potentials NEP89 and PET-MAD melted the film and cooled it over about 160 ps, with restraints that kept the faces' chosen bonds, the layers and a small dipole, and kept it from crystallising. It was chosen from several such quenches for a clean gap and a weak field in the channel, in r²SCAN, as HfO₂/SiO₂ on Si(001), whose elements were then changed. r²SCAN made and undid 12 defects in it, to let it settle, and relaxed its atoms and its period. A real interface has many local structures, and this is only one model.", "method": "XPS binding energies by ΔSCF in VASP 6.6.1, with plane waves to 420 eV and PAW potentials, in the screened hybrid HSE06, the meta-GGA r²SCAN and the GGA PBEsol, each self-consistent. A binding energy is the total energy with one core electron taken from one atom, less the ground state's, with the atoms held. The valence electrons relax about the hole. The hole is spherical and has no spin, and the other core electrons are frozen, so there are no multiplets, spin–orbit splittings, satellites or widths. The structures were relaxed beforehand in our DFT code's HSE06. The runs have the one k-point (¼, ¼, ¼). The electron leaves the cell, and the hole's periodic images are removed by this study's own solution of Komsa and Pasquarello's model, with the layers' calculated optical permittivities. That leaves a lone hole at its nearest interface, with the thick layer on each side going on for ever, and with any layer of under 8.5 Å between them as it is. No layer has free carriers. The PAW files are H, Hf_sv_GW, O, Si_GW and Zr_sv. VASP's warning from BRMIX comes once, as a charged cell's run starts from neutral atoms' densities, and is harmless there. Where mixing didn't settle, a run went on by direct minimisation, and any error from FEXCP is that first try's.", "known_errors": "Against measurements, this study's HSE06 values (r²SCAN's at metals) were off on average by 0.32 eV (28.4%) in 55 shifts of atoms at interfaces or defects (with the right sign in 50 of the 51 of 0.3 eV or more), 0.33 eV (12.1%) in 16 shifts between layers (with the right sign in 16 of the 16 of 0.3 eV or more) and 0.42 eV (42% of a typical shift of 1 eV) in 38 lines counted from another element's or from a metal's Fermi level. Our marks are 25% with nine right signs in ten for each of the first two groups, and 0.5 eV for the third. By those, the first misses. Without GeO₂'s values, whose miss led us to change Ge's PAW file, the first group was 0.29 eV (26.6%) off, and the first misses. 49 more measured values have no calculated one. A measured peak's assignment to a bonding is itself often inferred, and some were measured on another shell, as Ga's and Ge's 3d. Of the shifts in the first two groups, O's 12 were 0.50 eV (32.1%) off. As a test of the frozen core, HSE06's shifts between gas molecules were set against all-electron ΔSCF in PySCF: O 1s was, on average over 15 shifts, 0.02 eV (1%) off. In r²SCAN, a cell of twice the area moved six shifts in three clean stacks by up to 0.04 eV (4% of a shift of 1 eV), and a 4 × 4 mesh of k-points by up to 0.01. A shift between two layers includes this model's interface dipole. Its error can only be judged from the band offsets, which have the functional's own error too. In our DFT code's HSE06 its barrier for holes from Si into amorphous SiO₂, as a mean over its interfaces, is 0.60 eV (13%) under the median of 4 laboratories' measurements.", "notes": ["A hole and its periodic images can pull an empty level under the filled ones, and the lowest state then has electrons in that level, which sudden photoemission need not put there. Where that happened or was likely, or the run didn't settle, the value is instead that of the state which direct minimisation reaches from the ground state's orbitals, with no empty bands, of which VASP warns. That is so in HSE06, r²SCAN and PBEsol for O270, and in r²SCAN and PBEsol for O196, O142, O201, O252, O132, O286 and O128, and in PBEsol for O139, O264, O153 and O219."], "conventions": "A shift is positive where the binding energy is higher, and counts from a layer's mean line in the clean stack: O 1s from that of the amorphous SiO₂ between interfaces 1 and 2. A mean line is that of the layer's regular inner atoms, with their mean initial state and the mean screening of up to three of them. A shift's initial-state part is that of the core's Kohn–Sham level in the ground state, and its final-state part is the rest, which comes from how the hole is screened. Each binding energy is calculated as a difference from the same line in a gas, and put on an absolute scale by the measured O 1s at 539.9 eV in H₂O (as given in Huang, J. Chem. Theory Comput., 20, 7990, 2024). A shift uses no measured value. The valence edge of Si is its bulk's, at the layer's middle in the clean stack, in each functional's own bands, and a crystal's includes spin–orbit coupling. Its distance from this cell's last filled level is our DFT code's, with r²SCAN's for PBEsol. A measurement from the Fermi level is higher by that level's height over the edge. An IAO charge is an atom's charge in our DFT code's intrinsic atomic orbitals, in HSE06, without the hole. Atoms keep their numbers in the clean stack. A depth counts from the plane that divides two layers, which an interface's own atoms can lie on either side of. Interface 1 is the upper (001) face of Si under SiO₂. Interface 2 is the first interface of SiO₂ with Hf₀.₅Zr₀.₅O₂. Interface 3 is the second interface of SiO₂ with Hf₀.₅Zr₀.₅O₂. Interface 4 is the lower (001) face of Si under SiO₂.", "mean_lines": [{"line": "O 1s", "layer": "amorphous SiO₂ between interfaces 1 and 2", "inner_atoms": 14, "of_which_a_hole_counts_in_the_mean": 3, "shift_eV": "the zero", "O 1s binding energy from the valence edge of Si, eV": {"HSE06": 531.98, "r²SCAN": 532.29, "PBEsol": 532.45}, "standard_deviation_of_their_initial_state_shifts_in_PBEsol_eV": 0.16, "slope_of_the_layer's_initial_state_shifts_along_z_in_PBEsol_eV_per_nm": -0.39, "part of the line that is screening by the other layers, in the continuum model, eV": -0.53}, {"line": "O 1s", "layer": "amorphous Hf₀.₅Zr₀.₅O₂", "inner_atoms": 27, "of_which_a_hole_counts_in_the_mean": 3, "shift_eV": {"HSE06": -1.46, "r²SCAN": -1.52, "PBEsol": -1.44}, "O 1s binding energy from the valence edge of Si, eV": {"HSE06": 530.52, "r²SCAN": 530.77, "PBEsol": 531.01}, "standard_deviation_of_their_initial_state_shifts_in_PBEsol_eV": 0.22, "slope_of_the_layer's_initial_state_shifts_along_z_in_PBEsol_eV_per_nm": 0.14, "part of the line that is screening by the other layers, in the continuum model, eV": 0.01}, {"line": "O 1s", "layer": "amorphous SiO₂ between interfaces 3 and 4", "inner_atoms": 16, "of_which_a_hole_counts_in_the_mean": 3, "shift_eV": {"HSE06": 0.0, "r²SCAN": -0.01, "PBEsol": -0.03}, "O 1s binding energy from the valence edge of Si, eV": {"HSE06": 531.97, "r²SCAN": 532.28, "PBEsol": 532.43}, "standard_deviation_of_their_initial_state_shifts_in_PBEsol_eV": 0.32, "slope_of_the_layer's_initial_state_shifts_along_z_in_PBEsol_eV_per_nm": -0.11, "part of the line that is screening by the other layers, in the continuum model, eV": -0.56}], "atoms_with_a_hole": [{"atom": "O272", "place": "2.4 Å into the amorphous SiO₂ from interface 1", "bonds_angstrom": {"Si119": 1.638, "Si217": 1.642}, "bond_angles_degrees": [164], "iao_charge": -0.91, "O 1s shift, eV": {"HSE06": 0.07, "r²SCAN": 0.09, "PBEsol": 0.08}, "parts_of_PBEsol's_shift_eV": {"initial_state": 0.22, "final_state": -0.14}}, {"atom": "O205", "place": "2.5 Å into the amorphous SiO₂ from interface 1", "bonds_angstrom": {"Si275": 1.616, "Si175": 1.616}, "bond_angles_degrees": [146], "iao_charge": -0.92, "O 1s shift, eV": {"HSE06": -0.03, "r²SCAN": -0.04, "PBEsol": -0.03}, "parts_of_PBEsol's_shift_eV": {"initial_state": -0.04, "final_state": 0.01}}, {"atom": "O289", "place": "3.0 Å into the amorphous SiO₂ from interface 2", "bonds_angstrom": {"Si251": 1.599, "Si138": 1.605}, "bond_angles_degrees": [158], "iao_charge": -0.92, "O 1s shift, eV": {"HSE06": -0.07, "r²SCAN": -0.07, "PBEsol": -0.06}, "parts_of_PBEsol's_shift_eV": {"initial_state": -0.18, "final_state": 0.12}}, {"atom": "O201", "place": "2.0 Å into the amorphous SiO₂ from interface 2", "bonds_angstrom": {"Si138": 1.635, "Hf140": 1.958}, "bond_angles_degrees": [127], "iao_charge": -0.84, "O 1s shift, eV": {"HSE06": -0.72, "r²SCAN": -0.77, "PBEsol": -0.73}, "parts_of_PBEsol's_shift_eV": {"initial_state": -0.18, "final_state": -0.55}}, {"atom": "O190", "place": "0.9 Å into the amorphous SiO₂ from interface 2", "bonds_angstrom": {"Si282": 1.608, "Zr260": 2.038}, "bond_angles_degrees": [157], "iao_charge": -0.89, "O 1s shift, eV": {"HSE06": -1.14, "r²SCAN": -1.17, "PBEsol": -1.15}, "parts_of_PBEsol's_shift_eV": {"initial_state": -0.42, "final_state": -0.73}}, {"atom": "O139", "place": "0.5 Å into the amorphous SiO₂ from interface 2", "bonds_angstrom": {"Si282": 1.629, "Hf140": 2.17, "Zr230": 2.211}, "bond_angles_degrees": [101, 109, 148], "iao_charge": -0.89, "O 1s shift, eV": {"HSE06": -0.61, "r²SCAN": -0.68, "PBEsol": -0.66}, "parts_of_PBEsol's_shift_eV": {"initial_state": -0.01, "final_state": -0.65}}, {"atom": "O252", "place": "at interface 2", "bonds_angstrom": {"Si269": 1.673, "Hf140": 2.011, "Zr230": 2.359}, "bond_angles_degrees": [95, 101, 128], "iao_charge": -0.85, "O 1s shift, eV": {"HSE06": -0.3, "r²SCAN": -0.39, "PBEsol": -0.36}, "parts_of_PBEsol's_shift_eV": {"initial_state": 0.37, "final_state": -0.73}}, {"atom": "O264", "place": "0.2 Å into the amorphous Hf₀.₅Zr₀.₅O₂ from interface 2", "bonds_angstrom": {"Si135": 1.566, "Zr216": 2.006}, "bond_angles_degrees": [125], "iao_charge": -0.86, "O 1s shift, eV": {"HSE06": -1.64, "r²SCAN": -1.68, "PBEsol": -1.6}, "parts_of_PBEsol's_shift_eV": {"initial_state": -1.03, "final_state": -0.57}}, {"atom": "O132", "place": "0.2 Å into the amorphous Hf₀.₅Zr₀.₅O₂ from interface 2", "bonds_angstrom": {"Si271": 1.6, "Hf239": 2.206, "Hf285": 2.35}, "bond_angles_degrees": [92, 96, 130], "iao_charge": -0.88, "O 1s shift, eV": {"HSE06": -0.88, "r²SCAN": -0.94, "PBEsol": -0.89}, "parts_of_PBEsol's_shift_eV": {"initial_state": -0.25, "final_state": -0.64}}, {"atom": "O286", "place": "0.6 Å into the amorphous Hf₀.₅Zr₀.₅O₂ from interface 2", "bonds_angstrom": {"Hf140": 2.025, "Hf182": 2.107, "Zr208": 2.12}, "bond_angles_degrees": [104, 106, 130], "iao_charge": -0.75, "O 1s shift, eV": {"HSE06": -0.88, "r²SCAN": -0.98, "PBEsol": -0.89}, "parts_of_PBEsol's_shift_eV": {"initial_state": 0.34, "final_state": -1.23}}, {"atom": "O196", "place": "4.0 Å into the amorphous Hf₀.₅Zr₀.₅O₂ from interface 2", "bonds_angstrom": {"Zr274": 2.119, "Zr144": 2.165, "Hf255": 2.192, "Zr168": 2.348}, "iao_charge": -0.8, "O 1s shift, eV": {"HSE06": -1.51, "r²SCAN": -1.6, "PBEsol": -1.49}, "parts_of_PBEsol's_shift_eV": {"initial_state": -0.07, "final_state": -1.42}}, {"atom": "O128", "place": "4.1 Å into the amorphous Hf₀.₅Zr₀.₅O₂ from interface 2", "bonds_angstrom": {"Zr283": 2.034, "Zr208": 2.093, "Hf176": 2.125}, "bond_angles_degrees": [109, 110, 113], "iao_charge": -0.77, "O 1s shift, eV": {"HSE06": -1.11, "r²SCAN": -1.18, "PBEsol": -1.13}, "parts_of_PBEsol's_shift_eV": {"initial_state": 0.28, "final_state": -1.41}}, {"atom": "O142", "place": "4.4 Å into the amorphous Hf₀.₅Zr₀.₅O₂ from interface 2", "bonds_angstrom": {"Zr168": 2.081, "Hf123": 2.118, "Hf255": 2.162}, "bond_angles_degrees": [107, 108, 144], "iao_charge": -0.79, "O 1s shift, eV": {"HSE06": -1.73, "r²SCAN": -1.77, "PBEsol": -1.69}, "parts_of_PBEsol's_shift_eV": {"initial_state": -0.24, "final_state": -1.45}}, {"atom": "O270", "place": "4.6 Å into the amorphous Hf₀.₅Zr₀.₅O₂ from interface 2", "bonds_angstrom": {"Zr174": 2.014, "Hf268": 2.047, "Hf123": 2.212}, "bond_angles_degrees": [107, 117, 132], "iao_charge": -0.75, "O 1s shift, eV": {"HSE06": -1.1, "r²SCAN": -1.18, "PBEsol": -1.12}, "parts_of_PBEsol's_shift_eV": {"initial_state": 0.2, "final_state": -1.32}}, {"atom": "O153", "place": "1.9 Å into the amorphous Hf₀.₅Zr₀.₅O₂ from interface 3", "bonds_angstrom": {"Hf122": 2.025, "Zr206": 2.163, "Zr250": 2.231}, "bond_angles_degrees": [100, 119, 140], "iao_charge": -0.82, "O 1s shift, eV": {"HSE06": -1.79, "r²SCAN": -1.85, "PBEsol": -1.76}, "parts_of_PBEsol's_shift_eV": {"initial_state": -0.36, "final_state": -1.4}}, {"atom": "O219", "place": "1.3 Å into the amorphous Hf₀.₅Zr₀.₅O₂ from interface 3", "bonds_angstrom": {"Hf204": 2.035, "Hf126": 2.086, "Hf266": 2.155}, "bond_angles_degrees": [101, 109, 144], "iao_charge": -0.8, "O 1s shift, eV": {"HSE06": -1.32, "r²SCAN": -1.4, "PBEsol": -1.34}, "parts_of_PBEsol's_shift_eV": {"initial_state": -0.13, "final_state": -1.21}}, {"atom": "O187", "place": "0.5 Å into the amorphous SiO₂ from interface 3", "bonds_angstrom": {"Si224": 1.62, "Hf266": 2.083, "Hf126": 2.276}, "bond_angles_degrees": [91, 105, 161], "iao_charge": -0.85, "O 1s shift, eV": {"HSE06": -0.15, "r²SCAN": -0.22, "PBEsol": -0.21}, "parts_of_PBEsol's_shift_eV": {"initial_state": 0.41, "final_state": -0.62}}, {"atom": "O171", "place": "1.7 Å into the amorphous SiO₂ from interface 3", "bonds_angstrom": {"Si154": 1.603, "Hf170": 1.985}, "bond_angles_degrees": [131], "iao_charge": -0.85, "O 1s shift, eV": {"HSE06": -1.44, "r²SCAN": -1.44, "PBEsol": -1.39}, "parts_of_PBEsol's_shift_eV": {"initial_state": -0.78, "final_state": -0.61}}, {"atom": "O177", "place": "2.6 Å into the amorphous SiO₂ from interface 4", "bonds_angstrom": {"Si257": 1.617, "Si154": 1.642}, "bond_angles_degrees": [142], "iao_charge": -0.93, "O 1s shift, eV": {"HSE06": -0.31, "r²SCAN": -0.3, "PBEsol": -0.3}, "parts_of_PBEsol's_shift_eV": {"initial_state": -0.23, "final_state": -0.07}}, {"atom": "O213", "place": "2.6 Å into the amorphous SiO₂ from interface 4", "bonds_angstrom": {"Si131": 1.611, "Si257": 1.635}, "bond_angles_degrees": [147], "iao_charge": -0.92, "O 1s shift, eV": {"HSE06": -0.01, "r²SCAN": -0.02, "PBEsol": -0.03}, "parts_of_PBEsol's_shift_eV": {"initial_state": 0.04, "final_state": -0.07}}, {"atom": "O194", "place": "2.6 Å into the amorphous SiO₂ from interface 4", "bonds_angstrom": {"Si243": 1.639, "Si228": 1.645}, "bond_angles_degrees": [167], "iao_charge": -0.92, "O 1s shift, eV": {"HSE06": 0.18, "r²SCAN": 0.18, "PBEsol": 0.15}, "parts_of_PBEsol's_shift_eV": {"initial_state": 0.33, "final_state": -0.18}}], "agreement_of_the_functionals_on_those_shifts": {"margin": 0.1, "all methods": {"on_each_atom's_sign": {"agree": 17, "disagree": 0, "too_close_to_tell": 4}, "on_each_pair's_order": {"agree": 191, "disagree": 0, "too_close_to_tell": 19}}, "r²SCAN against HSE06": {"on_each_atom's_sign": {"agree": 17, "disagree": 0, "too_close_to_tell": 4}, "on_each_pair's_order": {"agree": 191, "disagree": 0, "too_close_to_tell": 19}, "mean_difference": -0.0438, "mean_absolute_difference_as_percent_of_the_mean_size": 5.8, "mean_absolute_difference_in_changes_between_atoms_as_percent_of_their_mean_size": 5.7}, "PBEsol against HSE06": {"on_each_atom's_sign": {"agree": 17, "disagree": 0, "too_close_to_tell": 4}, "on_each_pair's_order": {"agree": 192, "disagree": 0, "too_close_to_tell": 18}, "mean_difference": -0.00524, "mean_absolute_difference_as_percent_of_the_mean_size": 3.1, "mean_absolute_difference_in_changes_between_atoms_as_percent_of_their_mean_size": 4.7}}, "PBEsol's initial-state shifts of all the O atoms, with no hole": [{"layer": "amorphous SiO₂ between interfaces 1 and 2", "bonded_to": "one Hf and one Si", "atoms": 3, "mean_eV": -0.44, "range_eV": [-0.72, -0.18]}, {"layer": "amorphous SiO₂ between interfaces 1 and 2", "bonded_to": "one Hf, one Si and one Zr", "atoms": 3, "mean_eV": 0.06, "range_eV": [-0.09, 0.28]}, {"layer": "amorphous SiO₂ between interfaces 1 and 2", "bonded_to": "two Si", "atoms": 24, "mean_eV": -0.01, "range_eV": [-0.23, 0.38]}, {"layer": "amorphous SiO₂ between interfaces 1 and 2", "bonded_to": "one Si and one Zr", "atoms": 3, "mean_eV": -0.59, "range_eV": [-0.94, -0.4]}, {"layer": "amorphous Hf₀.₅Zr₀.₅O₂", "bonded_to": "three Hf", "atoms": 5, "mean_eV": -0.14, "range_eV": [-0.23, 0.01]}, {"layer": "amorphous Hf₀.₅Zr₀.₅O₂", "bonded_to": "two Hf and one Si", "atoms": 2, "mean_eV": 0.01, "range_eV": [-0.25, 0.27]}, {"layer": "amorphous Hf₀.₅Zr₀.₅O₂", "bonded_to": "two Hf, one Si and one Zr", "atoms": 2, "mean_eV": 0.55, "range_eV": [0.53, 0.57]}, {"layer": "amorphous Hf₀.₅Zr₀.₅O₂", "bonded_to": "two Hf and one Zr", "atoms": 19, "mean_eV": -0.11, "range_eV": [-0.45, 0.37]}, {"layer": "amorphous Hf₀.₅Zr₀.₅O₂", "bonded_to": "two Hf and two Zr", "atoms": 1, "mean_eV": 0.15}, {"layer": "amorphous Hf₀.₅Zr₀.₅O₂", "bonded_to": "one Hf and one Si", "atoms": 1, "mean_eV": -0.11}, {"layer": "amorphous Hf₀.₅Zr₀.₅O₂", "bonded_to": "one Hf, one Si and one Zr", "atoms": 5, "mean_eV": 0.15, "range_eV": [-0.09, 0.37]}, {"layer": "amorphous Hf₀.₅Zr₀.₅O₂", "bonded_to": "two Zr and one Hf", "atoms": 17, "mean_eV": -0.09, "range_eV": [-0.48, 0.3]}, {"layer": "amorphous Hf₀.₅Zr₀.₅O₂", "bonded_to": "three Zr and one Hf", "atoms": 4, "mean_eV": -0.03, "range_eV": [-0.25, 0.22]}, {"layer": "amorphous Hf₀.₅Zr₀.₅O₂", "bonded_to": "one Si and one Zr", "atoms": 2, "mean_eV": -0.72, "range_eV": [-1.03, -0.42]}, {"layer": "amorphous Hf₀.₅Zr₀.₅O₂", "bonded_to": "two Zr and one Si", "atoms": 2, "mean_eV": 0.31, "range_eV": [0.27, 0.34]}, {"layer": "amorphous Hf₀.₅Zr₀.₅O₂", "bonded_to": "three Zr", "atoms": 1, "mean_eV": 0.02}, {"layer": "amorphous Hf₀.₅Zr₀.₅O₂", "bonded_to": "four Zr", "atoms": 2, "mean_eV": 0.25, "range_eV": [0.02, 0.47]}, {"layer": "amorphous SiO₂ between interfaces 3 and 4", "bonded_to": "two Hf and one Si", "atoms": 1, "mean_eV": 0.41}, {"layer": "amorphous SiO₂ between interfaces 3 and 4", "bonded_to": "two Hf and one Zr", "atoms": 1, "mean_eV": 0.04}, {"layer": "amorphous SiO₂ between interfaces 3 and 4", "bonded_to": "one Hf and one Si", "atoms": 3, "mean_eV": -0.64, "range_eV": [-0.78, -0.53]}, {"layer": "amorphous SiO₂ between interfaces 3 and 4", "bonded_to": "two Si and one Hf", "atoms": 1, "mean_eV": 0.72}, {"layer": "amorphous SiO₂ between interfaces 3 and 4", "bonded_to": "one Hf, one Si and one Zr", "atoms": 2, "mean_eV": 0.15, "range_eV": [0.07, 0.23]}, {"layer": "amorphous SiO₂ between interfaces 3 and 4", "bonded_to": "two Si", "atoms": 22, "mean_eV": 0.06, "range_eV": [-0.56, 0.72]}, {"layer": "amorphous SiO₂ between interfaces 3 and 4", "bonded_to": "two Si and one Zr", "atoms": 1, "mean_eV": 0.89}, {"layer": "amorphous SiO₂ between interfaces 3 and 4", "bonded_to": "one Si and one Zr", "atoms": 3, "mean_eV": -0.69, "range_eV": [-0.73, -0.66]}], "median minutes for one hole on 32 CPUs, with each functional starting from the last one's orbitals": {"PBEsol": 4.2, "r²SCAN": 8.2, "HSE06": 64.8}, "run_times": ["single points of the ground state in VASP, in PBEsol, then r²SCAN, then HSE06 (289 atoms): 6,890 s on 32 vCPUs (AMD EPYC).", "single points with a core hole in VASP, in PBEsol, then r²SCAN, then HSE06, 21 runs (289 atoms): 3,292 to 15,534 s each on 32 vCPUs (AMD EPYC, Intel Xeon).", "single points with a core hole and no empty bands in VASP, from PBEsol's ground state, in PBEsol, then r²SCAN, then HSE06 (289 atoms): 13,271 s on 32 vCPUs (AMD EPYC).", "single points with a core hole and no empty bands in VASP, from PBEsol's ground state, in PBEsol, then r²SCAN, 7 runs (289 atoms): 853 to 1,590 s each on 32 vCPUs (AMD EPYC).", "single points with a core hole and no empty bands in VASP, from PBEsol's ground state, in PBEsol, 4 runs (289 atoms): 756 to 901 s each on 32 vCPUs (AMD EPYC, Intel Xeon)."]}